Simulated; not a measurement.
{"formula": "Ca3Al3NbSi2O14", "space_group": "P321", "property": "point defect", "of": {"defect": "P on Si's site"}, "method": {"name": "r²SCAN supercell at one k-point, searched from several starting structures in PBEsol, corrected for its size, and set against HSE06's band edges", "program": "VASP 6.6.1, with our DFT code for the band edges and the permittivity, and pydefect 0.10.1 for the correction"}, "notes": ["Charges from +1 to −1 were calculated, in a supercell of 69 atoms whose images lie 9.4 Å apart. There, at one mean-value k-point, away from Γ, VASP relaxed twelve defect structures with PBEsol, and then, with r²SCAN, the best at each charge that the defect held. A relaxation stops, often at its first step in the second functional, once it is predicted to gain under 4 meV more in the first or 8 meV in the second, and that gain is counted. One that runs out of steps may have up to 50 meV left. The size correction (after Kumagai and Oba) uses a static permittivity of 14.0 to 17.0 by axis.", "Only the nearest neighbours are listed, so longer bonds may be left out. In such a compound of Nb, HSE06's gap may be too wide as well as too narrow, and the levels' depths err with it. The edges' error also passes into the formation energies of charged states, and of those with a shallow or localised carrier.", "The remaining notes are on the crystal's structure and ground state.", "In a wide-gap oxide of Ti, V, Nb, Ta, Mo or W, the gap in r²SCAN is typically 0 to 15% below the measured edge of absorption, by our tests."], "caution": "Some of these results are doubtful; see the notes after them.", "structure": {"cell": {"a": 8.011, "c": 4.911}, "sites": [["Ca", "3e", 0.4232, 0, 0], ["Al", "3f", 0.7435, 0, 0.5], ["Nb", "1a", 0, 0, 0], ["Si", "2d", "1/3", "2/3", 0.4558], ["O", "2d", "1/3", "2/3", 0.7812], ["O", "6g", 0.0905, 0.2269, 0.7579], ["O", "6g", 0.155, 0.6835, 0.3197]], "relaxed_in": "r²SCAN", "starting_structure": "a calculated one from the Materials Cloud three-dimensional crystals database, as copied in the data set Massive Atomic Diversity"}, "values": {"host_band_gap_eV": 5.59, "stable_charges": [1, 0, -1], "transition_levels": [{"charges": "+1/0", "above_valence_band_eV": 4.38, "below_conduction_band_eV": 1.21, "kind": "electron localised at the defect"}, {"charges": "0/-1", "above_valence_band_eV": null, "below_conduction_band_eV": null}], "formation_energy_with_fermi_level_at_valence_band_top_eV": {"+1": -3.45, "0": 0.93, "-1": 6.45}, "formation_energy_with_fermi_level_in_mid_gap_eV": -0.66, "growth_for_these_energies": {"favours_the_defect": "most", "chemical_potentials_from_elements_at_0_K_eV": {"P": -0.74, "Si": -2.26}, "in_equilibrium_with": ["the phases into which the crystal would decompose, in its place", "solid Al₂O₃ from the Materials Project", "solid Ca₂Nb₂O₇ from the Materials Project", "solid Ca₃Al₂Si₃O₁₂ from the Materials Project", "solid NbP from the Materials Project", "solid CaNb₂O₆ from the Materials Project", "solid Ca₃(PO₄)₂ from the Materials Project"]}, "unpaired_electrons": {"+1": 0, "0": 1, "-1": 0}, "capture_of_a_carrier": {"charge_before": 0, "captures": "hole", "zero_phonon_line_eV": 4.38, "relaxation_energy_eV": 1.28, "mean_phonon_energy_meV": 68, "huang_rhys_factor": 18.8, "classical_barrier_to_nonradiative_capture_eV": 1.87, "emission_peak_if_radiative_eV": 3.1, "emission_width_at_300_K_eV": 0.75}}, "ground_state": {"method": "r²SCAN", "program": "our DFT code", "energy_above_hull_meV_per_atom": 17, "magnetic_order": "none"}, "notes_on_the_results": {"notes": ["Aligned by the mean electrostatic potential, HSE06's valence-band top lies 0.77 eV below r²SCAN's, and its conduction-band bottom 0.39 eV above r²SCAN's, whose gap is 4.43 eV with the supercell's settings. Unless it is said below, a deep level stays put while those edges move, so its depth changes by that edge's shift.", "At the level (+1/0) the electron is localised on a single Nb (one with 6 O neighbours). Its energy is taken from the orbital that it fills, in the distorted cell with that orbital empty, since r²SCAN would spread it out, and moves with the conduction-band bottom from r²SCAN to HSE06. The level (0/−1) isn't settled, since if the localised electron comes out too deep, it comes out too near the conduction band. The crossing (+1/−1) doesn't depend on that, and lies 4.95 eV above the valence-band top.", "At a charge of +1, it has 4 O at 1.51 to 1.56 Å, where Si had 4 O at 1.60 to 1.64 Å. At a charge of −1, it has 3 O at 1.57 to 1.64 Å, where Si had 4 O at 1.60 to 1.64 Å (of which 1 O is now 3.52 Å away), and lies 0.6 Å off the site, and 2 O atoms have moved 1.4 to 1.8 Å off their sites. At a charge of 0 the defect has the localised electron. 81% of its orbital is on one Nb. The Nb's 6 bonds to O, of 1.97 to 2.03 Å, change by between −0.01 and +0.15 Å.", "These energies put the crystal 17 meV per atom above its competing phases of other formulas, which is within the functional's error, so it is taken as level with them, which narrows the chemical potentials' range or fixes them.", "At a charge of 0 the defect can capture a hole from the valence-band top, which frees 4.38 eV. The atoms then move, by 3.6 amu^½ Å in mass-weighted distance, and give 1.28 eV to phonons, so the emission peaks at 3.10 eV. Of that relaxation, 0.47 eV is the correction for the cell's size, mostly for the ions' polarisation beyond it. The motion and its forces are only those within the cell. By the forces that set off that motion, the phonons' mean energy is 68 meV, and so the Huang–Rhys factor is 19. That makes the band 0.70 eV wide at half its height in the cold, and 0.75 eV at 300 K. The two states' parabolas cross 1.9 eV up, which is the classical barrier to capture without light. Any error in HSE06's gap passes into these energies. Stiff modes rule the phonons' mean energy, so the Huang–Rhys factor is a lower bound. The hole is taken from its band's edge, though by this method it first traps itself in this crystal, by 1.19 eV, which would lower the zero-phonon line by as much. In our tests in GaN, this method's emission peaks were 0.15 to 0.9 eV too low.", "By this method an electron also traps itself in the perfect crystal, by 0.92 eV, so no more than the rest of its depth binds it to the defect.", "These numbers aren't settled, and are only for information. Counted from the valence-band top, the runs put the level (0/−1) at 5.52 eV.", "O₂ is taken as no richer than at 1000 K and 1 bar, and all else is at 0 K. With the Fermi level less than 3.45 eV above the valence-band top its energy is below zero, so it would form until it had pushed the Fermi level back."], "on_the_method": {"known_error": "Twenty donors' levels were 0.15 eV from measured ones on average, but the seven deeper than 0.1 eV were 0.4 off and the worst 1.4; formation energies were 0.5 eV off for Schottky and Frenkel pairs, nearly all in halides, and a like calculation of neutral oxygen vacancies was 0.8 eV off."}}, "run_times": {"this_property": ["Our DFT code, r²SCAN single point (23 atoms, 36 k-points): 12 s on 4 vCPUs (AMD EPYC).", "Our DFT code, HSE06 single point with band energies (23 atoms, 36 k-points, bands at 5 k-points): 79 s on 16 vCPUs (AMD EPYC).", "Our DFT code, r²SCAN single point with band energies (23 atoms, 72 k-points, bands at 4 k-points): 16 s on 4 vCPUs (AMD EPYC).", "Our DFT code, r²SCAN DFPT Γ-point phonons, permittivity and Born charges with their ground state (23 atoms, 36 k-points, further k-points of its own for the field's response): 42 s on 16 vCPUs (AMD EPYC).", "pydefect, finite-size charge corrections, 15 runs: 2 to 4 s each on 4 vCPUs (AMD EPYC), summing to 45 s.", "Its runs, timed or not, include those on the perfect crystal, and any on an element, but not those behind its hull of competing phases."]}}